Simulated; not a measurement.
{"formula": "Ga5As3Se3", "space_group": "Pmm2", "property": "point defect", "of": {"defect": "Se on As's site", "site": ["As", "2g", 0, 0.1718, 0.7573]}, "method": {"name": "HSE06 supercell at one k-point, with the atoms held where r²SCAN+rVV10 left them after a search in PBEsol, and corrected for its size", "program": "VASP 6.6.1, with our DFT code for the band gap and the permittivities, and pydefect 0.10.1 for the correction"}, "notes": ["Charges from +1 to −1 were calculated, in a supercell of 55 atoms whose images lie 9.7 Å apart. There, at one mean-value k-point, away from Γ, VASP relaxed 13 defect structures with PBEsol, and then, with r²SCAN+rVV10, the best at each charge that the defect held. A relaxation stops, often at its first step in the second functional, once it is predicted to gain under 4 meV more in the first or 8 meV in the second, and that gain is counted. One that runs out of steps may have up to 50 meV left. The size correction (after Kumagai and Oba) uses a static permittivity of 11.1 to 12.8 by axis. Of two sites it is on the one that is lowest at a charge of +1, by 0.02 eV in PBEsol. Its other charges were started only there, and on another site its levels may differ.", "Only the nearest neighbours are listed, so longer bonds may be left out.", "A shallow level's depth isn't the hybrid's own, since the model takes its mass and permittivity from the study in r²SCAN."], "caution": "Some of these results are doubtful; see the notes after them.", "structure": {"cell": {"a": 3.932, "b": 11.768, "c": 5.62}, "sites": [["Ga", "1a", 0, 0, 0], ["Ga", "2g", 0, 0.3419, 0.0079], ["Ga", "2h", 0.5, 0.1695, 0.5033], ["As", "1c", 0.5, 0, 0.2541], ["As", "2g", 0, 0.1718, 0.7573], ["Se", "1b", 0, 0.5, 0.7553], ["Se", "2h", 0.5, 0.3454, 0.2768]], "relaxed_in": "r²SCAN+rVV10", "starting_structure": "a calculated one, made by putting other elements into a structure from the Materials Project or the Crystallography Open Database and relaxing it with the learned potential PET-OMat"}, "values": {"host_band_gap_eV": 1.47, "stable_charges": [1, 0], "transition_levels": [{"charges": "+1/0", "above_valence_band_eV": 1.46, "below_conduction_band_eV": 0.01, "kind": "shallow donor"}]}, "ground_state": {"method": "r²SCAN+rVV10", "program": "our DFT code", "energy_above_hull_meV_per_atom": 7, "magnetic_order": "none"}, "notes_on_the_results": {"notes": ["VASP then ran HSE06 on four of the defect's structures and on the perfect cell, with the atoms held. Those are the states that were stable in r²SCAN or might become so, and the hybrid hasn't tested any other charge. The valence-band top is the perfect cell's highest level, moved by r²SCAN's step from its k-point to the true top, and the gap of 1.5 eV is HSE06's by our DFT code.", "As the Fermi level rises through the gap, the defect's charge goes from +1 to 0. (+1/0) is shallow: no deeper state of its electron was found, and a hydrogen-like model with a calculated band mass of 0.13 free-electron masses binds it by roughly 0.013 eV. No negative state was found to be stable in the gap (though the crossing (+1/−1) lies only 0.24 eV inside the conduction band).", "Counting from the valence-band top, the study from r²SCAN+rVV10's energies, in the same gap, has (+1/0) shallow, about 0.013 eV from the conduction-band bottom by a hydrogen-like model.", "At a charge of +1, it has 4 Ga at 2.52 to 2.56 Å, where As had 4 Ga at 2.44 Å.", "These further numbers aren't settled. Another state at a charge of 0 isn't counted, since a carrier has a wide orbital, which in so small a cell gains too much by exchange with itself. If it is counted, then by HSE06's own states, at +1, 0 and −1, (+1/0) lies 0.38 eV inside the conduction band. The energy of so spread an electron depends on the cell. At its one k-point, the perfect crystal's lowest empty level lies 0.80 eV above the conduction-band bottom, and the electron gains up to 0.10 eV by exchange with itself.", "The remaining notes are on the crystal's structure and ground state.", "At its size, the gap in r²SCAN+rVV10 is typically 20 to 40% too narrow, by our tests, and can be under half the real one."], "on_the_method": {"known_error": "This sort of defect wasn't checked systematically, but donors' levels deeper than 0.1 eV were 0.3 eV from measured ones on average, and anion vacancies' 0.5 eV."}}, "run_times": {"this_property": ["Our DFT code, r²SCAN single point, 2 runs (11 atoms): 19 s (32 k-points) and 36 s (140 k-points) on 4 vCPUs (AMD EPYC).", "Our DFT code, r²SCAN single point with band energies (11 atoms, 100 k-points, bands at 118 k-points): 21 s on 16 vCPUs (AMD EPYC).", "Our DFT code, r²SCAN single point with band energies (11 atoms, 100 k-points, bands at 26 k-points): 25 s on 4 vCPUs (AMD EPYC).", "Our DFT code, HSE06 single point with band energies (11 atoms, 64 k-points, bands at 1 k-point): 3.2 min on 16 vCPUs (Intel Xeon).", "Our DFT code, r²SCAN single point with band energies (11 atoms, 72 k-points, bands at 4 k-points): 24 s on 4 vCPUs (Intel Xeon).", "Our DFT code, r²SCAN DFPT Γ-point phonons, permittivity and Born charges with their ground state (11 atoms, 100 k-points, further k-points of its own for the field's response): 3.0 min on 16 vCPUs (Intel Xeon).", "pydefect, finite-size charge corrections, 18 runs: 1 to 2 s each on 4 vCPUs, summing to 33 s.", "Its runs, timed or not, include those on the perfect crystal, and the semilocal search for the defect's structures."]}}